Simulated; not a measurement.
{"formula": "La4W3N10", "space_group": "I4/mmm", "property": "orbital make-up of the electronic states", "method": {"name": "r²SCAN, with Löwdin's projections of the states", "program": "our DFT code", "known_error": "In our tests on 61 crystals, our DFT code and VASP agreed within 0.05 eV on a centre and 1 point on a share nine times in ten, but another choice of orbitals often changes a share by 10 to 60% of itself, and typically moves a centre by 0.1 eV, or by 0.3 for an early metal's d and 0.7 for a metal's p."}, "notes": ["Our DFT code projects the states on free atoms' orbitals, made orthogonal by Löwdin's method, and our own script averages over energy, so counts and shares are approximate.", "A shell's centre is the mean energy of the middle 80% of its filled states, over all its element's atoms, and its marks are the means around their 10% and 90% points. Its count includes its share of the bonds, so a formally empty shell has one too.", "What a shell has below the lowest energy that is counted, as in the 2s bands of N, O and F, is left out, so its count can be short.", "Energies are from the Fermi level, and states are counted down to −12 eV. A shell may have gaps between its marks, so its centre is a mean and needn't be a level. Weight in a distant band can pull a mark far out, and the centre too.", "Densities of states are of both spins, and are converged to about 5%, except beside narrow peaks and in dips. Those at the Fermi level are averaged over about 0.1 eV, so beside a steep edge they take in its tail.", "The rest of the states lies in shells that aren't named, such as most elements' outer s, or in no orbital, as between the atoms. Most metals' empty p shells aren't projected on, so their neighbours' counts and shares take in part of that weight.", "The d shell of La is wide enough to take in part of the neighbours' states, so its weight in the filled states and at the Fermi level can be too high.", "The f shell of La is empty in the free atom, so its count is mixed in from other states, and its weight in the filled states and at the Fermi level depends much on the projection.", "These states are calculated without spin–orbit coupling, which would split W 5d."], "caution": "The crystal's structure or ground state is in some doubt; see the notes after the results.", "values": {"filled_shells": {"La 5d": {"electrons_per_atom": 1.2, "centre_eV": -3.05, "lower_mark_eV": -5.1, "upper_mark_eV": -1.0}, "La 4f": {"electrons_per_atom": 0.2, "centre_eV": -1.78, "lower_mark_eV": -4.3, "upper_mark_eV": -0.4}, "W 5d": {"electrons_per_atom": 3.3, "centre_eV": -4.5, "lower_mark_eV": -6.0, "upper_mark_eV": -2.1}, "N 2p": {"electrons_per_atom": 4.0, "centre_eV": -2.84, "lower_mark_eV": -5.5, "upper_mark_eV": -0.7}}, "states_at_the_fermi_level_per_eV_per_atom": null, "mean_states_per_eV_per_atom_in_ranges_from_the_fermi_level": {"−1.5 to 0 eV": 0.56, "−0.3 to 0 eV": 0.31, "0 to 0.3 eV": 0.052, "0 to 1.5 eV": 0.13}, "shares_at_the_fermi_level_percent": {"N 2p": 84, "La 5d": 6, "W 5d": 4, "La 4f": 4, "the rest": 2}, "states_at_the_fermi_level_per_eV_per_atom_of_its_element": null}, "structure": {"cell": {"a": 3.993, "c": 28.668}, "sites": [["La", "4e", 0, 0, 0.298], ["La", "4e", 0, 0, 0.4317], ["W", "2a", 0, 0, 0], ["W", "4e", 0, 0, 0.1414], ["N", "4c", 0, 0.5, 0], ["N", "4e", 0, 0, 0.0696], ["N", "4e", 0, 0, 0.2112], ["N", "8g", 0, 0.5, 0.1395]], "relaxed_in": "r²SCAN", "starting_structure": "a calculated one from the Alexandria database"}, "ground_state": {"method": "r²SCAN", "program": "our DFT code", "energy_above_hull_meV_per_atom": 63, "magnetic_order": "none"}, "notes_on_the_results": {"notes": ["No value is given for the states at the Fermi level, since the states vary too steeply with energy there for an average to describe them.", "Within 1.5 eV of the Fermi level the density of states, per eV and atom and averaged over about 0.1 eV, is highest (0.77) at −0.75 eV. It stays above half of that from −2.63 to −0.48 eV, which reaches beyond those 1.5 eV. Within 1.5 eV of the Fermi level it is lowest (0.037) at +0.25 eV.", "The remaining notes are on the crystal's structure and ground state.", "The ground state's bands, in r²SCAN, touch or overlap only slightly, and that functional can close a real gap."]}, "run_times": {"this_property": ["Our DFT code, r²SCAN single point with density of states (17 atoms, 9×9×9 k-mesh, 17×17×17 k-mesh for the density of states): 59 s on 16 vCPUs (AMD EPYC)."]}}